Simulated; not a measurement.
{"formula": "Ti3AgN", "space_group": "Pm-3m", "property": "electric field gradients and quadrupole couplings", "method": {"name": "r²SCAN", "program": "dft", "known_error": "In our tests on 74 crystals, none a known magnet or with a U, 83 quadrupole couplings lay typically 10% from the measured ones, but small ones can be far off, and in four salts with nearly degenerate d orbitals Fe's Mössbauer splittings were mostly 1.6 to 3 times too large."}, "notes": ["The gradients are for atoms at rest. Vzz is the tensor's principal value of largest size. A coupling is the size of eQVzz/h, for the isotope's tabulated quadrupole moment Q (Stone, IAEA, INDC(NDS)-0833, 2021).", "The gradients are those of the magnetic state, whose order, uneven filling of the orbitals or slight distortion can give a site a gradient or an asymmetry that the structure's symmetry forbids. Where it makes a site's atoms differ, the largest is given. An NQR line leaves out the hyperfine field of that order, which would split it."], "caution": "Some of these results are doubtful; see the notes after them.", "values": {"sites": {"Ti": {"Vzz_1e21_V_per_m2": -7.72, "asymmetry": 0.01, "Vzz_axis": "along ⟨100⟩ (towards a neighbouring N)", "isotope": "49Ti", "quadrupole_coupling_size_MHz": 46.1, "highest_NQR_line_MHz": 9.88}, "Ag": {"Vzz_1e21_V_per_m2": -0.35, "asymmetry": 0.0}, "N": {"Vzz_1e21_V_per_m2": 0.02}}}, "structure": {"cell": {"a": 4.134}, "sites": [["Ti", "3c", 0, 0.5, 0.5], ["Ag", "1a", 0, 0, 0], ["N", "1b", 0.5, 0.5, 0.5]], "relaxed_in": "r²SCAN", "starting_structure": "a calculated one, made by putting other elements into a structure from the Materials Project or the Crystallography Open Database and relaxing it with the learned potential PET-OMat"}, "ground_state": {"method": "r²SCAN", "program": "dft", "energy_above_hull_meV_per_atom": 30, "magnetic_order": "antiferromagnetic"}, "notes_on_the_results": {"notes": ["Among the atoms of Ti, Vzz lies along 3 different directions.", "At Ag and N, a coarser mesh of k-points may change the gradient by up to a quarter, or by 0.04 × 10²¹ V/m² where it is small.", "At N the asymmetry comes out as 0.00, and 14N's coupling and highest NQR line as 0.0099 and 0.0074 MHz. Only Vzz is given as a value, and it shows only that the gradient is near zero, since in a metal so small a one may be mostly the k-mesh's noise.", "The remaining notes are on the crystal's structure and ground state.", "Only some starts reach its moments, and DFT often gives such a metal moments that the real one lacks, so this one's may not be real."]}, "run_times": {"this_property": ["r²SCAN single point with electric field gradients, 2 runs (10 atoms, spin-polarised): 39 s (11×11×11 k-mesh) and 70 s (14×14×14 k-mesh) on 16 vCPUs (AMD EPYC)."]}}